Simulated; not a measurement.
{"formula": "RuPd2Al3", "space_group": "P4/mmm", "property": "plasma frequency and Fermi velocity", "method": {"name": "r²SCAN", "program": "The DFT code and BoltzTraP2 26.3.1", "known_error": "In our tests on 28 metals, its plasma frequencies missed the measured ones by 13% in the median and were mostly too high, most of all in the magnets Fe and FeSn, at 1.7 and 2.6 times the measured."}, "notes": ["BoltzTraP2 interpolated the bands from 234 irreducible k-points. The sums over the Fermi surface are at 300 K, without spin–orbit coupling. The plasma frequency is Drude's, unscreened. All electrons are taken to have one mean free path λ, which isn't calculated. Correlations that make electrons heavier are left out."], "values": {"plasma_frequency_eV": 5.74, "rms_fermi_velocity_1e5_m_per_s": 8.26, "resistivity_times_mean_free_path_1e-16_ohm_m2": 12.8, "lowest_plasma_frequency_eV": 3.94, "highest_plasma_frequency_eV": 6.45, "resistivity_times_mean_free_path_along_best_axis_1e-16_ohm_m2": 10.0, "resistivity_times_mean_free_path_along_worst_axis_1e-16_ohm_m2": 28.7}, "structure": {"cell": {"a": 3.067, "c": 8.814}, "sites": [["Ru", "1a", 0, 0, 0], ["Pd", "2g", 0, 0, 0.3357], ["Al", "1d", 0.5, 0.5, 0.5], ["Al", "2h", 0.5, 0.5, 0.1556]], "relaxed_in": "r²SCAN", "starting_structure": "a calculated one from the Alexandria database"}, "ground_state": {"method": "r²SCAN", "program": "dft", "energy_above_hull_meV_per_atom": 28, "magnetic_order": "none"}, "notes_on_the_results": {"notes": ["The plasma frequency is 6.45 eV in the ab plane and 3.94 along c, with a root mean square of 5.74. On their own k-mesh, these sums have 0.26 states per eV and atom at the Fermi level.", "The resistivity times λ is 10.0 × 10⁻¹⁶ Ω m² in the ab plane and 28.7 along c, with a harmonic mean of 12.8."]}, "run_times": {"this_property": ["r²SCAN single point with band energies, 3 runs (6 atoms, 486 k-points): from 8 s (bands at 98 k-points) to 15 s (bands at 320 k-points) on 4 vCPUs (AMD EPYC), summing to 35 s.", "BoltzTraP2, band interpolation and Boltzmann transport, 2 runs (6 atoms, 4 bands): 8 s (98 irreducible k-points) and 11 s (234 irreducible k-points) on 4 vCPUs (AMD EPYC).", "Together these used 3.6 vCPU-minutes."]}}